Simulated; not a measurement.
{"step": "Si3H8* → SiH3SiH2* + SiH3*", "face": "TaSi₂(10-12)", "about": "Part of a network of reactions for the thermal atomic layer deposition of TaSi2 on itself. The slab was cut from the crystal at rev-vdW-DF2's lattice (a = 4.800, c = 6.586 Å), and is 7.6 Å thick, with its lowest 52% of atoms held and Si outermost. In rev-vdW-DF2 it had the lowest surface energy of 24 endings of 6 low-index faces that aren't polar, each in its smallest cell, at chemical potentials midway between those of the film's equilibria with its two neighbouring solids. In rev-vdW-DF2's tests of this slab with Cl, CO and an adatom, a finer k-mesh than the energies' moved an energy of adsorption by up to 0.009 eV (0.6%), a wider cell (where the site was the same) by 0.01 eV (0.7%), and more held layers by 0.06 eV (3.8%), where the percentages are of those energies' mean size.", "method": "Plane-wave PAW DFT in our DFT code. rev-vdW-DF2 made the structures and vibrations, from starts that learned potentials proposed, and r²SCAN+rVV10, optB88-vdW and RPBE are single points on those structures. optB88-vdW is close kin to rev-vdW-DF2, so their agreement shows little, and RPBE has no dispersion, so it binds large fragments too weakly. A star marks what is adsorbed. Each fragment is alone in its cell on a clean face, where a film that grows is crowded and rough. Energies are electronic, with no zero-point energy unless they say so. The slab is Ta27Si60, with its lowest 45 atoms held, in a cell of 1.53 nm² by 25 Å, with a dipole correction. Its k-mesh is 2×2 shifted for structures and 3×3 shifted for energies, which are extrapolated from a Gaussian smearing of 0.2 eV. Each energy had a search for lower electronic states. rev-vdW-DF2's also tested for a magnet, and the other methods have spin only where it found one. Wavenumbers are with the slab held still, so by the reduced mass the stretch of a bond to one of its atoms is too low, by up to about half where that atom is much the lighter. Reactants and products are each at their lowest found, and apart, from runs that aren't among those timed here. For a metal complex that any cycle doses, a whole silane, H2, O2, O3 and N2O, that is only among the forms in which it lands from the gas. Free molecules and solids were relaxed in rev-vdW-DF2 too, in cells and meshes of their own, and each method has one cutoff for them and the slab. Atoms count as bonded within 1.22 times the sum of their covalent radii plus 0.1 Å, and hollows of different stacking aren't told apart.", "search": "The learned potential PET-MAD began 18 scans and 40 guesses with the bonds half made, and refined the lowest, which it also tried at 24 other places. Another learned potential climbed from 32 copies of the lowest tops. DFT tried 3 of the lowest paths, and a lower one may exist. Moves between sites and conformers are taken to be faster than the step. One calculator jumped between all these structures, which is the likely cause of any warning on its trajectory's energy.", "known_errors": ["Against 15 barriers of small molecules on Ru, Rh, Ir and NiAl, derived from measurements (three are those of functionals that match molecular beams, one of them RPBE), the mean absolute error was 0.41 eV (46% of the mean size) in rev-vdW-DF2, 0.50 (55%) in r²SCAN+rVV10, 0.35 (39%) in optB88-vdW and 0.16 (18%) in RPBE. On average rev-vdW-DF2 put the 7 from the gas 0.56 eV (77%) too low, the 5 splittings on the surface 0.29 eV (31%) too low and the 3 recombinations 0.28 eV (22%) too high. In rev-vdW-DF2, 29 differences between them of over 0.2 eV (0.87 on average) were 58% off, and 86% had the right sign. So rev-vdW-DF2 missed our pass mark (0.2 eV and 25%, with differences under 50% off and 85% right in sign). RPBE met it. Trends between faces are barely tested. No measured case had a halogen, a precursor or a large ligand, or was on Mo or a silicide.", "A random 162 steps were searched again on PET-MAD alone, about three times as hard and from another seed. In rev-vdW-DF2 its top was over 0.1 eV lower (about 14% of a typical barrier) in 24, and that much higher in 11. Only 10 of the lower ones were converged saddles that lead to the products, and those were at most 0.5 eV lower.", "As a test of the program alone, VASP made r²SCAN+rVV10 single points on the same structures for 1099 steps of smaller fragments without spin. Its barriers differed from our DFT code's by a mean 0.004 eV (0.6% of their mean size), and by at most 0.03."], "outcome": "The top is a saddle that was converged on DFT's forces, with a negative curvature along its mode. DFT relaxations from its two sides gave the structures before and after it. Those could stop at 0.05 eV/Å, so either may be a shelf and no true minimum. The Si–Si distance is already 3.20 Å in the minimum before this saddle, which is past what counts as a bond. ", "reaction_energy_eV": {"rev-vdW-DF2": -1.3, "r²SCAN+rVV10": -1.5, "optB88-vdW": -1.01, "RPBE": -0.95, "range": "0.55 eV, 46% of their mean size (0.49 eV without RPBE)", "signs": "agree"}, "in_rev-vdW-DF2": {"apart": {"Si3H8*": "Si to 1 Si and 2 Ta; H to 1 Ta (×2)", "SiH3SiH2*": "Si to 2 Si and 1 Ta; H to 1 Ta (×3); Si to 2 Si and 2 Ta", "SiH3*": "Si to 1 Si and 1 Ta; H to 1 Ta"}, "along_the_path": {"before": {"eV_against_the_top_on_the_structures_mesh": -0.14, "parting_Si1–Si5_Å": 3.2, "bonded": "Si to 2 Si and 2 Ta; H to 1 Ta (×4); Si to 1 Si and 1 Ta; Si to 1 Ta"}, "top": {"eV_against_the_top_on_the_structures_mesh": 0.0, "parting_Si1–Si5_Å": 3.52, "bonded": "Si to 1 Si and 2 Ta; H to 1 Ta (×4); Si to 1 Si and 1 Ta; Si to 1 Ta"}, "after": {"eV_against_the_top_on_the_structures_mesh": -0.12, "parting_Si1–Si5_Å": 3.98, "bonded": "Si to 1 Si and 2 Ta; H to 1 Ta (×4); Si to 1 Si and 1 Ta; Si to 1 Ta"}}, "at_the_top": {"bonds_to_the_slab_Å": {"Si1–Ta(s)": [2.52, 2.59], "Si1–Si(s)": [2.69], "H2–Ta(s)": [1.89], "H3–Ta(s)": [1.87], "Si5–Si(s)": [2.31], "Si5–Ta(s)": [2.81], "H6–Ta(s)": [1.99], "Si8–Ta(s)": [3.04], "H9–Ta(s)": [1.94]}, "own_bonds_Å": {"Si1–H2": 1.72, "Si1–H3": 1.82, "Si1–H4": 1.49, "Si5–H6": 1.61, "Si5–H7": 1.5, "Si5–Si8": 2.33, "Si8–H9": 1.6, "Si8–H10": 1.5, "Si8–H11": 1.5}, "bader_charge_e": -0.83, "bader_charges_e": {"Si1": 1.13, "Si5": 1.12, "Si8": 1.7}, "work_function_eV": {"clean": 4.94, "with_it": 4.45}, "d_band_centre_of_the_bonded_atoms_when_clean_eV": 0.62, "largest_move_of_a_slab_atom_Å": 0.25, "structure_Å": "Si1 0.00 0.00 0.98; H2 1.25 -1.17 1.15; H3 -0.38 1.75 0.70; H4 -0.16 0.12 2.45; Si5 -2.63 -2.28 1.53; H6 -3.98 -2.47 0.69; H7 -2.91 -1.20 2.54; Si8 -2.36 -4.48 2.25; H9 -1.52 -5.32 1.17; H10 -1.22 -4.53 3.23; H11 -3.46 -5.31 2.83; Ta(s) -0.12 1.40 -1.12; Ta(s) 1.28 -1.47 -0.72; Si(s) 2.32 0.98 0.03; Ta(s) -3.36 -2.15 -1.18; Si(s) -1.00 -2.63 -0.07; Ta(s) -1.96 -5.08 -0.71"}}, "notes": ["In rev-vdW-DF2, r²SCAN+rVV10 the top lies below the reactants or the products, so the barrier is only the rise to the higher of those."], "doubts": ["Some of these results are doubtful; see the notes after them."], "notes_on_the_results": {"doubts": ["On PET-MAD the molecule broke as it landed in 12 of 48 tries, so it probably also has a faster way to split than this one."]}, "run_times": ["a search for a fragment's poses with the learned potential PET-MAD (98 atoms): 548 s on 16 vCPUs (AMD EPYC).", "a search for a step's saddles with the learned potential PET-MAD (98 atoms): 1,046 s on 16 vCPUs (AMD EPYC).", "rev-vdW-DF2 search for a saddle and its ends in our DFT code, with the learned potential PET-MAD choosing the steps, 4 runs (98 atoms): 309 to 2,460 s each on 16 vCPUs (AMD EPYC, Intel Xeon).", "rev-vdW-DF2 relaxation of a slab in our DFT code (87 atoms): 36 s on 16 vCPUs (AMD EPYC).", "rev-vdW-DF2 single point on a slab in our DFT code, with a search for lower electronic states, 3 runs (87 to 98 atoms): 24 to 408 s each on 16 vCPUs (AMD EPYC).", "r²SCAN+rVV10 single point on a slab in our DFT code, with a search for lower electronic states, 2 runs (87 to 98 atoms): 135 to 325 s each on 16 vCPUs (AMD EPYC).", "optB88-vdW single point on a slab in our DFT code, with a search for lower electronic states, 2 runs (87 to 98 atoms): 43 to 100 s each on 16 vCPUs (AMD EPYC).", "RPBE single point on a slab in our DFT code, with a search for lower electronic states, 2 runs (87 to 98 atoms): 48 to 73 s each on 16 vCPUs (AMD EPYC).", "searches for saddles and their ends with a learned potential, and not DFT (98 atoms): 16 s on one shared H100.", "rev-vdW-DF2 force constants of an adsorbate by finite differences in our DFT code, 2 runs (98 atoms): 672 to 826 s each on 16 vCPUs (AMD EPYC)."]}